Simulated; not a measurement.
{"material": "amorphous SiO₂/largely crystalline HfO₂ with an oxide layer of 75% Pb and 25% V", "family": "dipole layers between amorphous silica and largely crystalline hafnia", "design": {"dopant": "Pb", "codopant": "V", "share": 25}, "added_cations_1e14_per_cm2": {"Pb": 5.44, "V": 1.81}, "method": "Learned potentials made this structure. NEP89 quenched the two films, and PET-MAD relaxed them, and then, with every mass set to 25 u, melted the middle of the stack at 5000 K, held it at 3200 K for 4.5 ps, cooled it to 1400 K in 9 ps and then to 100 K, and relaxed it. r²SCAN at 500 eV (PAW, Γ point, dipole correction) then relaxed it for up to 12 steps, towards 0.12 eV/Å. Atoms tagged 0 stayed where the potentials put them, and those tagged 2 moved as one body. The undoped stacks' and crystalline oxides' values were calculated beforehand in the DFT code, with the same PAW files. A threshold shift is the vacuum step of a blank, which is the same stack with a layer of HfO₂, less this stack's.", "check_against_measurements": "This method missed its check: for six elements, differences between mean shifts were 0.32 V off, where 0.25 was allowed and predicting no change gives 0.44. That supports a large change's direction, and not its size. The other quantities are unchecked. No measured shift was compared for Pb. No measured shift was compared for V.", "limits": "There is no silicon channel, gate metal or fixed charge, and the layer was put at the interface by hand. The potentials have no explicit long-range electrostatics. PET-MAD's energies favour large dipoles more than r²SCAN's do, so it probably exaggerates differences between layers. The slab's free faces can set its gap. The melt's height is fixed by an assumed volume for each oxide, which the added thickness mostly repeats.", "note": "This is one small glass. Its step scatters from glass to glass by 0.6 to 1.2 V, depending on the layer, so only the mean of many is a prediction. A state's shares are as the DFT code divides it among the atoms, and another division would give other shares.", "zero_of_the_shifts": "The blank only adds HfO₂ to HfO₂, which should shift nothing, yet its vacuum step lies 0.26 ± 0.05 V from that of the stack with no layer, for an unknown cause. So the zero of these shifts is unsure by about that much, and those from the blank were mostly more negative than the measured ones.", "threshold_shift_of_all_cells_V": {"mean": -0.784, "standard_error": 0.07, "cells": 127, "mean_from_the_stack_with_no_layer": -0.523}, "r2SCAN": {"vacuum_step_hafnia_less_silica_eV": -1.311, "slab_gap_eV": 3.005, "highest_filled_state_shares": {"Si": 0.02, "O": 0.67, "Hf": 0.01, "Pb": 0.29, "V": 0.01}, "lowest_empty_state_shares": {"Si": 0.01, "O": 0.28, "Hf": 0.02, "Pb": 0.04, "V": 0.65}, "threshold_shift_V": -0.305, "largest_force_left_eV_per_angstrom": 0.089, "dopants": {"Pb": {"effective_coordination_number": 3.33, "oxygen_bond_angstrom": 2.333, "share_of_its_oxygens_on_Si": 0.29, "share_of_its_oxygens_on_Hf": 0.65}, "V": {"effective_coordination_number": 3.8, "oxygen_bond_angstrom": 1.703, "share_of_its_oxygens_on_Si": 0.25, "share_of_its_oxygens_on_Hf": 0.38}}, "Si_O_Si_bridges": 45, "oxygens_on_one_Si": 6, "O_O_bonds": 0}, "structure_from_the_learned_potentials": {"cell_angstrom": [10.5, 10.5, 30.0], "elements": "Si O Si O O O O O O Si O O O O Si Si O Si O Si O O O O Si O Si Si O O Si O O Si Si Si O O O Si O Si O O O Si Si Si Si O O O O O O O O O O O Si Si O O Si O O Si O O O O Hf O O O O O O O O O O O Hf Hf Hf O Hf O O O O O Hf Hf O O Hf O Hf O O O Hf O O O O Hf Hf O O Hf O O O O Hf Hf O O Hf Hf O O Hf O O Hf O O O Hf Hf O O O Hf O Hf O Hf O O Pb Pb O Pb O O O Pb O Pb O Pb O O O O V V", "tags": "1110101011001010111000011000011000001001101011011110011011100010000111001111212221121112122211122121222212112221222121112112111221111221122122221111111111111111111", "positions_angstrom": [[5.08, 10.056, 13.53], [10.374, 1.167, 10.54], [1.489, 8.689, 10.857], [9.895, 1.526, 6.314], [6.185, 3.182, 12.466], [2.95, 8.216, 5.591], [5.089, 0.046, 15.127], [3.954, 6.67, 9.016], [8.471, 0.907, 15.899], [9.989, 1.686, 12.061], [7.539, 0.433, 5.545], [5.524, 9.154, 5.516], [1.697, 7.25, 11.686], [8.316, 4.594, 7.957], [6.999, 7.952, 10.132], [4.426, 3.384, 8.839], [3.48, 2.962, 12.637], [7.12, 5.02, 8.972], [2.061, 2.528, 10.438], [0.412, 2.685, 6.856], [1.203, 8.597, 7.503], [1.874, 0.763, 8.481], [1.94, 2.366, 6.44], [7.036, 6.665, 9.075], [8.76, 6.45, 12.306], [10.326, 4.081, 6.291], [7.068, 9.426, 5.986], [8.041, 10.284, 8.586], [0.317, 2.795, 8.485], [5.428, 8.378, 10.225], [2.034, 3.149, 11.929], [9.375, 7.399, 7.537], [2.1, 6.208, 7.086], [9.219, 7.242, 5.919], [4.06, 9.236, 6.246], [2.875, 1.327, 7.291], [1.746, 4.733, 11.938], [3.12, 4.274, 8.511], [8.546, 5.795, 5.594], [7.58, 3.82, 11.909], [3.853, 8.982, 13.396], [1.636, 7.568, 6.313], [7.642, 7.314, 11.465], [5.764, 4.244, 8.486], [7.413, 4.392, 10.417], [4.861, 2.378, 11.943], [8.265, 1.59, 6.422], [4.132, 8.266, 9.264], [1.002, 5.896, 11.109], [4.714, 2.772, 10.357], [7.729, 9.444, 9.959], [0.289, 7.352, 5.386], [3.415, 0.221, 6.247], [9.911, 5.873, 11.283], [2.854, 8.906, 9.999], [9.588, 9.929, 8.25], [7.971, 5.098, 12.828], [4.952, 0.849, 12.477], [6.611, 9.337, 17.441], [7.849, 1.303, 8.001], [10.303, 8.498, 8.3], [2.657, 5.803, 8.56], [1.385, 5.833, 9.546], [7.112, 9.356, 7.618], [8.732, 4.411, 6.413], [4.313, 8.902, 7.797], [8.168, 8.371, 5.385], [1.004, 1.737, 9.496], [1.256, 9.73, 12.025], [0.223, 8.334, 9.865], [4.19, 2.051, 7.937], [7.878, 3.098, 5.92], [5.392, 6.241, 16.486], [9.57, 0.658, 13.242], [0.714, 6.022, 21.0], [4.16, 4.61, 17.237], [0.71, 4.318, 24.614], [9.545, 5.814, 18.997], [4.211, 4.318, 24.614], [0.711, 9.567, 24.615], [9.463, 1.909, 22.605], [5.738, 3.787, 19.551], [5.519, 6.551, 18.76], [7.711, 9.566, 24.614], [7.819, 9.986, 18.905], [4.177, 4.98, 19.178], [5.804, 7.472, 20.513], [4.212, 9.567, 24.614], [2.503, 7.531, 20.596], [5.962, 9.884, 22.795], [5.96, 1.911, 22.605], [9.462, 9.884, 22.794], [8.719, 3.242, 17.881], [6.904, 5.011, 17.246], [0.943, 4.98, 19.245], [2.461, 8.416, 24.185], [4.208, 7.127, 24.552], [2.474, 6.334, 18.961], [9.462, 3.167, 24.187], [7.94, 3.195, 20.502], [4.212, 5.752, 23.084], [7.714, 4.317, 24.615], [7.714, 7.125, 24.555], [4.213, 1.877, 24.561], [9.396, 7.392, 20.306], [2.461, 4.636, 22.796], [6.5, 6.951, 15.009], [8.741, 2.702, 11.902], [9.462, 4.631, 22.792], [5.962, 3.166, 24.188], [9.462, 8.416, 24.186], [7.492, 8.582, 20.346], [0.712, 7.125, 24.559], [4.213, 0.505, 23.089], [2.456, 7.162, 22.601], [4.163, 8.602, 20.468], [0.712, 1.876, 24.56], [4.105, 5.782, 14.951], [7.741, 4.707, 19.042], [0.076, 2.451, 17.631], [2.463, 1.914, 22.606], [4.065, 10.459, 17.7], [9.425, 1.823, 20.535], [2.462, 3.168, 24.189], [0.732, 0.838, 21.026], [9.519, 0.748, 18.758], [2.344, 1.855, 20.286], [5.963, 4.634, 22.796], [5.962, 7.16, 22.603], [6.129, 2.01, 20.407], [7.644, 6.049, 20.781], [1.678, 1.396, 18.45], [4.217, 1.237, 20.752], [7.713, 0.502, 23.087], [0.711, 5.754, 23.085], [7.719, 0.623, 20.909], [4.223, 6.016, 21.011], [7.712, 1.875, 24.557], [0.713, 0.504, 23.088], [6.628, 1.232, 18.654], [7.714, 5.751, 23.085], [9.465, 7.159, 22.603], [5.962, 8.417, 24.184], [2.463, 9.888, 22.797], [0.175, 9.901, 15.515], [1.609, 8.525, 13.886], [5.117, 6.939, 13.184], [0.203, 3.164, 19.773], [0.848, 9.559, 18.179], [1.041, 4.175, 17.387], [9.383, 7.331, 13.464], [4.347, 8.05, 16.607], [2.812, 4.093, 15.551], [6.419, 9.213, 13.24], [7.986, 8.584, 14.776], [0.798, 2.446, 12.687], [6.843, 2.521, 16.716], [2.679, 3.793, 19.889], [9.28, 8.578, 18.619], [0.346, 2.073, 15.652], [0.777, 8.476, 20.295], [9.886, 0.784, 15.018], [5.004, 9.621, 16.716]]}, "structure_after_r2SCAN": {"cell_angstrom": [10.5, 10.5, 30.0], "elements": "Si O Si O O O O O O Si O O O O Si Si O Si O Si O O O O Si O Si Si O O Si O O Si Si Si O O O Si O Si O O O Si Si Si Si O O O O O O O O O O O Si Si O O Si O O Si O O O O Hf O O O O O O O O O O O Hf Hf Hf O Hf O O O O O Hf Hf O O Hf O Hf O O O Hf O O O O Hf Hf O O Hf O O O O Hf Hf O O Hf Hf O O Hf O O Hf O O O Hf Hf O O O Hf O Hf O Hf O O Pb Pb O Pb O O O Pb O Pb O Pb O O O O V V", "tags": "1110101011001010111000011000011000001001101011011110011011100010000111001111212221121112122211122121222212112221222121112112111221111221122122221111111111111111111", "positions_angstrom": [[5.072, 10.156, 13.269], [10.344, 1.176, 10.508], [1.474, 8.697, 10.86], [9.895, 1.526, 6.314], [6.19, 3.215, 12.453], [2.95, 8.216, 5.591], [4.851, 0.347, 14.759], [3.954, 6.67, 9.016], [7.962, 0.977, 15.685], [9.952, 1.713, 12.015], [7.539, 0.433, 5.545], [5.524, 9.154, 5.516], [1.68, 7.285, 11.749], [8.316, 4.594, 7.957], [6.994, 7.961, 10.113], [4.426, 3.384, 8.839], [3.48, 2.96, 12.635], [7.108, 5.041, 8.954], [2.055, 2.526, 10.437], [0.412, 2.685, 6.856], [1.203, 8.597, 7.503], [1.874, 0.763, 8.481], [1.94, 2.366, 6.44], [7.018, 6.689, 9.037], [8.718, 6.489, 12.34], [10.326, 4.081, 6.291], [7.068, 9.426, 5.986], [8.041, 10.284, 8.586], [0.317, 2.795, 8.485], [5.424, 8.4, 10.21], [2.023, 3.126, 11.934], [9.375, 7.399, 7.537], [2.1, 6.208, 7.086], [9.219, 7.242, 5.919], [4.06, 9.236, 6.246], [2.875, 1.327, 7.291], [1.719, 4.716, 11.957], [3.12, 4.274, 8.511], [8.546, 5.795, 5.594], [7.58, 3.877, 11.896], [3.854, 9.071, 13.09], [1.636, 7.568, 6.313], [7.602, 7.3, 11.449], [5.764, 4.244, 8.486], [7.39, 4.473, 10.424], [4.863, 2.443, 11.895], [8.265, 1.59, 6.422], [4.124, 8.264, 9.257], [1.005, 5.923, 11.152], [4.7, 2.869, 10.349], [7.73, 9.449, 9.956], [0.289, 7.352, 5.386], [3.415, 0.221, 6.247], [9.916, 5.928, 11.359], [2.839, 8.878, 9.996], [9.588, 9.929, 8.25], [7.95, 5.124, 12.865], [4.976, 0.868, 12.157], [5.934, 9.956, 17.334], [7.849, 1.303, 8.001], [10.303, 8.498, 8.3], [2.657, 5.803, 8.56], [1.412, 5.858, 9.592], [7.112, 9.356, 7.618], [8.732, 4.411, 6.413], [4.313, 8.902, 7.797], [8.168, 8.371, 5.385], [1.0, 1.736, 9.492], [1.233, 9.799, 11.965], [0.218, 8.322, 9.864], [4.19, 2.051, 7.937], [7.878, 3.098, 5.92], [4.695, 6.806, 16.179], [9.362, 0.719, 13.146], [0.026, 6.815, 20.672], [3.383, 5.344, 16.986], [0.026, 5.186, 24.293], [8.812, 6.633, 18.689], [3.527, 5.186, 24.293], [0.027, 10.435, 24.293], [8.779, 2.777, 22.284], [4.986, 4.573, 19.372], [4.996, 7.215, 18.46], [7.027, 10.434, 24.292], [7.23, 10.796, 18.598], [3.474, 5.776, 18.921], [5.165, 8.289, 20.17], [3.528, 10.435, 24.293], [1.831, 8.357, 20.272], [5.278, 10.752, 22.473], [5.276, 2.779, 22.284], [8.778, 10.752, 22.472], [8.123, 4.059, 17.582], [6.097, 5.468, 16.981], [0.224, 5.82, 18.896], [1.776, 9.284, 23.864], [3.524, 7.995, 24.231], [1.782, 7.154, 18.638], [8.778, 4.035, 23.866], [7.244, 4.016, 20.164], [3.528, 6.62, 22.763], [7.029, 5.186, 24.294], [7.03, 7.993, 24.234], [3.529, 2.745, 24.24], [8.749, 8.224, 20.015], [1.777, 5.504, 22.475], [6.026, 7.146, 14.778], [8.789, 2.822, 11.823], [8.778, 5.499, 22.471], [5.278, 4.035, 23.867], [8.778, 9.284, 23.864], [6.864, 9.397, 20.048], [0.027, 7.993, 24.237], [3.529, 1.373, 22.768], [1.772, 8.03, 22.28], [3.508, 9.4, 20.047], [0.028, 2.744, 24.239], [3.425, 6.391, 14.607], [6.998, 5.504, 18.794], [-0.552, 3.222, 17.336], [1.779, 2.782, 22.285], [3.429, 11.21, 17.095], [8.761, 2.668, 20.217], [1.777, 4.037, 23.868], [0.052, 1.682, 20.708], [8.9, 1.608, 18.45], [1.664, 2.715, 20.011], [5.279, 5.502, 22.475], [5.278, 8.028, 22.281], [5.435, 2.776, 20.063], [6.943, 6.862, 20.506], [1.095, 2.241, 18.157], [3.527, 2.03, 20.442], [7.029, 1.37, 22.766], [0.027, 6.622, 22.764], [7.063, 1.45, 20.577], [3.539, 6.878, 20.689], [7.027, 2.743, 24.235], [0.029, 1.372, 22.767], [5.987, 2.038, 18.296], [7.03, 6.619, 22.764], [8.781, 8.028, 22.282], [5.277, 9.285, 23.863], [1.778, 10.756, 22.476], [-0.099, 10.328, 15.55], [1.7, 8.8, 13.906], [4.86, 7.006, 12.863], [-0.447, 3.992, 19.466], [0.35, 10.394, 17.96], [0.378, 4.972, 17.046], [9.25, 7.39, 13.524], [3.769, 8.652, 16.268], [2.098, 4.708, 15.311], [6.449, 9.362, 13.126], [7.771, 8.6, 14.773], [0.796, 2.387, 12.682], [6.404, 3.273, 16.325], [1.973, 4.647, 19.621], [8.712, 9.429, 18.348], [-0.402, 2.567, 15.442], [0.084, 9.28, 20.142], [9.43, 1.041, 14.925], [4.473, 10.217, 16.394]]}, "run_times": ["melt and quench of 2 cells with the learned potential PET-MAD, 64 runs (163 atoms): 3,244 to 5,828 s each on 4 vCPUs (AMD EPYC, Intel Xeon).", "r²SCAN relaxation, 127 runs (163 atoms): 108 to 819 s each on 16 vCPUs (AMD EPYC, Intel Xeon).", "HSE06 single point, 4 runs (163 atoms): 756 to 891 s each on 16 vCPUs (AMD EPYC)."]}